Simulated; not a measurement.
{"material": "amorphous Nb₁₉Ti₁₂Ta₆Te₆₃ oxide", "nominal_atomic_percent": {"Nb": 6.08, "O": 68.0, "Ta": 1.92, "Te": 20.16, "Ti": 3.84}, "how_its_cells_were_made": "The learned potential PET-MAD-S 1.6 cooled 6 melts of about 100 atoms (starting temperature 2800 to 3000 K) at 62 to 65 K/ps, with its pressure corrected to DFT's, to 45% of their starting temperature, and then to 300 K in a few ps. VASP, in r²SCAN+rVV10 without spin, then relaxed each glass's atoms and volume at 0 K. Springs kept the hot anions from pairing. So fast a quench leaves more disorder than a real glass has, and the composition may really crystallise or unmix.", "cells": 6, "density": {"method": "The volume that VASP's r²SCAN+rVV10 gave after the learned potential's quench.", "known_error": "It was 4% from the measured density (root mean square) in 45 oxide glasses and dense films.", "g_per_cm3": 5.31}, "thermal_conductivity": {"method": "Calculated by the harmonic theory of Allen and Feldman, in r²SCAN+rVV10 without spin, by our plane-wave PAW DFT code. That relaxed each cell's atoms again at its volume, to 0.003 eV/Å, and found its force constants by perturbation theory, at 500 eV and Γ. They were interpolated to 4×4×4 wavevectors, with the long-ranged forces of the Born charges. A mode's diffusivity sums its couplings to the others by the heat flux, and we gave that sum's delta function a Gaussian's standard deviation of 0.97 to 1 meV, which is four spacings of the lower half of the modes. The modes have Bose–Einstein statistics, and the structure is frozen at every temperature. Anharmonicity, the long free paths of sound waves, any electrons' heat and a film's interfaces are left out.", "known_error": "It usually reads low, and it failed its check on films. For about 55 bulk oxide glasses at room temperature, it gave a median 0.8 of the measured value, and 0.65 to 1.1 for eight in ten. About a quarter of those were measured as diffusivities, which we multiplied by our own heat capacities. For 19 oxide and nitride films the median was 0.8 too, but that range was 0.5 to 1.6, and it predicted the changes between one laboratory's films no better than assuming none. In–Zn and In–Ga–Zn oxides read 0.45 to 0.75, and no oxide of Hf or Zr could be checked. Other temperatures are nearly unchecked, and the cold values can be much lower still, as Si₃N₄'s was at 100 K.", "numerical_tests": "In tests on three to fourteen oxide cells each, other k-points, a higher cutoff or HSE06 moved the value at 300 K by under 2%. Twice the atoms moved Al₂O₃'s by 2%, and SiO₂'s by −1 ± 8%. VASP's force constants, with our own sum, agreed within 3% in two cells.", "cautions": ["Some of these results are doubtful; see the notes after them."], "at_300_k_w_per_m_k": 0.625, "its_standard_error_over_the_cells": 0.01, "by_cell_at_300_k_w_per_m_k": {"1": 0.637, "2": 0.624, "3": 0.608, "4": 0.605, "5": 0.675, "6": 0.602}, "thermal_diffusivity_at_300_k_mm2_per_s": 0.293, "by_temperature_w_per_m_k": {"100 K": 0.34, "150 K": 0.451, "200 K": 0.529, "250 K": 0.585, "300 K": 0.625, "400 K": 0.677, "500 K": 0.707, "600 K": 0.725}, "notes_on_the_results": {"cautions": ["In cells 4 and 6, some interpolated modes away from Γ are imaginary, and are left out."]}}, "minimum_thermal_conductivity": {"method": "Cahill and Pohl's formula, for comparison, with the speeds of sound from Voigt's averages of VASP's r²SCAN+rVV10 elastic constants. For those a learned potential proposed how the ions follow a strain.", "known_error": "For about 75 oxides and nitrides, the value at 300 K was a median 1.0 times the measured one, and 0.7 to 1.6 for eight in ten. Such cells' Young's moduli average about a fifth under the measured ones, so the speeds are probably a tenth low.", "longitudinal_and_transverse_speeds_km_per_s": [3.63, 2.07], "at_300_k_w_per_m_k": 0.68, "at_high_temperature_w_per_m_k": 0.72}, "thermodynamics": {"method": "Our harmonic sums over the same r²SCAN+rVV10 modes of our DFT code, at constant volume.", "known_error": "They weren't checked against measurements. They leave out anharmonicity, expansion, the glass transition and the configurational entropy.", "heat_capacity_j_per_g_k": {"100 K": 0.185, "150 K": 0.264, "200 K": 0.324, "250 K": 0.368, "300 K": 0.401, "400 K": 0.444, "500 K": 0.468, "600 K": 0.483}, "vibrational_entropy_at_300_k_j_per_k_and_mole_of_atoms": 22.1, "zero_point_energy_mev_per_atom": 65.8}, "vibrations": {"method": "Our sums over the same harmonic r²SCAN+rVV10 modes and Allen–Feldman diffusivities of our DFT code, with the cells pooled. A participation ratio is 1 where all atoms share a mode's energy equally.", "known_error": "They weren't checked against measurements. In four cells of various glasses, VASP's wavenumbers agreed within about 5 cm⁻¹ (root mean square). So small a cell describes the lowest band poorly, and overstates a localised mode's participation ratio.", "columns": ["per cent of the modes", "their mean diffusivity in mm²/s", "per cent of the conductivity at 300 K", "their mean participation ratio at Γ", "per cent of the infrared intensity at Γ, by the Born charges of every cell"], "by_wavenumber_per_cm": {"0 to 50": [3.7, 0.613, 10.0, 0.27, 0.4], "50 to 100": [9.6, 0.391, 16.6, 0.28, 1.6], "100 to 150": [9.1, 0.312, 12.2, 0.35, 3.2], "150 to 200": [9.5, 0.288, 11.4, 0.43, 4.0], "200 to 250": [9.3, 0.282, 10.6, 0.41, 6.7], "250 to 300": [8.5, 0.293, 9.6, 0.39, 9.4], "300 to 350": [7.4, 0.267, 7.2, 0.36, 7.4], "350 to 400": [6.5, 0.238, 5.3, 0.33, 6.2], "400 to 450": [5.8, 0.195, 3.6, 0.25, 5.4], "450 to 500": [4.9, 0.162, 2.3, 0.18, 6.2], "500 to 550": [3.0, 0.159, 1.3, 0.14, 6.7], "550 to 600": [3.5, 0.205, 1.7, 0.17, 11.3], "600 to 650": [4.6, 0.249, 2.6, 0.21, 13.2], "650 to 700": [3.8, 0.209, 1.6, 0.21, 7.9], "700 to 750": [2.5, 0.313, 1.4, 0.21, 3.3], "750 to 800": [3.2, 0.293, 1.5, 0.19, 3.8], "800 to 850": [2.6, 0.214, 0.8, 0.17, 1.7], "850 to 900": [1.5, 0.108, 0.2, 0.09, 1.1], "900 to 950": [0.9, 0.042, 0.0, 0.05, 0.7]}}, "dielectric_response": {"method": "Perturbation theory in r²SCAN+rVV10 by our DFT code, on a shifted 2×2×2 mesh, with the ions' part from the harmonic modes at Γ. One soft mode can dominate that part in a cell, so these are medians over every cell.", "known_error": "These weren't themselves checked against measurements. In 356 oxide cells both constants were a median 2% above those of a method in VASP, whose static constant erred by about 25% against measured oxides. That one was 1.6 to 1.8 times too high for five of nine films with much La or Zr, and only 0.4 to 0.6 of the four highest measured constants, those of Nb₂O₅, SrTa₂O₆, LaLuO₃ and a bismuth borate.", "electronic_dielectric_constant": 4.73, "static_dielectric_constant": 27.6, "mean_born_charges_e": {"Nb": 6.85, "O": -2.41, "Ta": 6.51, "Te": 4.52, "Ti": 5.37}}, "run_times": ["r²SCAN+rVV10 relaxation, perturbation theory with a field and Allen–Feldman sums in our DFT code, 6 runs (97 to 100 atoms): 617 to 754 s each on 16 vCPUs (AMD EPYC)."]}